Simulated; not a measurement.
{"formula": "C12H36AgBiI12N4", "space_group": "P-1", "property": "surface energy and band edges", "of": {"face": "(1 0 0)", "terminations": ["H, with H at 0.20 Å and C at 0.70 Å beneath it as cut", "I, with H at 0.09 Å, HI at 0.84 Å and H at 0.93 Å beneath it as cut"]}, "method": {"name": "r²SCAN+rVV10 on a slab", "program": "dft"}, "notes": ["The cut isn't flat, but goes round some atoms.", "The cut breaks 1.8 Ag–I (3.37 to 3.39 Å) bonds per nm², besides 1.8 H–I (2.62 to 2.69 Å) contacts, for the two new faces together.", "The slab's two sides differ, so its energy and stress are their means, and any pair of numbers is in the order of the terminations.", "The slab is bare and stoichiometric. A learned potential (PET-OMat) chose its cut.", "The values leave out spin–orbit coupling.", "The remaining notes are on the crystal's structure and ground state.", "r²SCAN+rVV10 puts Cu's and Ag's filled d levels too high, so such a compound's gap is typically 0.6 to 1.1 eV too narrow, and can close.", "With spin–orbit coupling a gap in r²SCAN+rVV10 is usually too narrow, so it needn't be nearer the real one than the gap without."], "caution": "Some of these results are doubtful; see the notes after them.", "structure": {"cell": {"a": 8.63, "b": 9.34, "c": 12.122, "alpha": 90.06, "beta": 95.14, "gamma": 90.77}, "sites": [["Ag", "1a", 0, 0, 0], ["Bi", "1e", 0.5, 0.5, 0], ["C", "2i", 0.0341, 0.5883, 0.3389], ["C", "2i", 0.0861, 0.4767, 0.259], ["C", "2i", 0.1762, 0.6601, 0.3985], ["C", "2i", 0.3209, 0.1666, 0.6331], ["C", "2i", 0.4142, 0.9967, 0.7812], ["C", "2i", 0.4533, 0.0716, 0.676], ["N", "2i", 0.0515, 0.5968, 0.8006], ["N", "2i", 0.4536, 0.0954, 0.1763], ["H", "2i", 0.0179, 0.6829, 0.8452], ["H", "2i", 0.0368, 0.4641, 0.6019], ["H", "2i", 0.038, 0.3317, 0.7063], ["H", "2i", 0.1117, 0.5275, 0.8545], ["H", "2i", 0.1269, 0.6344, 0.746], ["H", "2i", 0.1536, 0.5242, 0.1961], ["H", "2i", 0.1549, 0.3938, 0.3026], ["H", "2i", 0.2353, 0.7311, 0.3443], ["H", "2i", 0.2137, 0.1077, 0.6086], ["H", "2i", 0.2583, 0.5846, 0.4383], ["H", "2i", 0.2998, 0.2517, 0.6912], ["H", "2i", 0.3115, 0.9273, 0.7677], ["H", "2i", 0.3473, 0.0431, 0.1744], ["H", "2i", 0.3946, 0.0732, 0.8464], ["H", "2i", 0.4481, 0.186, 0.2244], ["H", "2i", 0.4406, 0.864, 0.3057], ["H", "2i", 0.4699, 0.1314, 0.098], ["H", "2i", 0.4767, -0.0079, 0.6135], ["I", "2i", 0.0502, 0.0234, 0.2235], ["I", "2i", 0.1124, 0.7958, 0.5318], ["I", "2i", 0.2029, 0.3081, 0.9766], ["I", "2i", 0.3006, 0.7687, 0.0286], ["I", "2i", 0.3808, 0.2762, 0.4855], ["I", "2i", 0.4591, 0.5419, 0.7471]], "relaxed_in": "r²SCAN+rVV10", "starting_structure": "a measured one from the Crystallography Open Database", "slab": {"atoms": 198, "thickness_A": 25.8, "surface_cell": {"a": 9.34, "b": 12.12, "gamma": 90.1}}}, "values": {"mean_surface_energy_J_per_m2": null, "ionisation_energy_eV": null, "electron_affinity_eV": null}, "ground_state": {"method": "r²SCAN+rVV10", "program": "dft", "energy_above_hull_meV_per_atom": 63, "magnetic_order": "none"}, "notes_on_the_results": {"notes": ["As cut, the slab seems to have an electric field inside, from a polar cut or from charge that passes between its sides, and it wasn't relaxed. Another termination of this face needn't have one. Such a field tilts a slab's levels, and makes its energy depend on its thickness. So its figures are unreliable, and none is given as a value.", "The remaining notes are on the crystal's structure and ground state.", "The ground state's band edges weren't searched for again with spin–orbit coupling, so its gap with that may be too wide."], "on_the_method": {"known_error": "None applies, since it gives no value."}}, "run_times": {"this_property": ["The learned potential PET-OMat, first guess at the structure, which DFT may not use (66 atoms): 28 s on 4 vCPUs (Intel Xeon).", "The learned potential PET-OMat, screening and relaxations of candidate slabs, 10 runs: from 7 s (at most 128 atoms) to 26 min (at most 200 atoms, 13 faces) on 16 vCPUs, summing to 52 min.", "r²SCAN+rVV10 relaxation in a fixed cell, 4 runs (4 k-points, cell with vacuum): from 42 s (66 atoms, 6 steps) to 5.6 min (198 atoms, 8 steps) on 16 vCPUs (Intel Xeon), summing to 13 min.", "r²SCAN+rVV10 single point, 23 runs: from 13 s (66 atoms, 20 k-points) to 12 min (198 atoms, 30 k-points, cell with vacuum) on 16 vCPUs, summing to 60 min.", "r²SCAN+rVV10 single point with band energies, 4 runs: from 15 s (66 atoms, 8 k-points, bands at 1 k-point) to 4.7 min (198 atoms, 4 k-points, bands at 14 k-points, cell with vacuum) on 16 vCPUs (Intel Xeon), summing to 7.0 min.", "HSE06 single point with band energies (66 atoms, 6 k-points, bands at 5 k-points): 62 s on 32 vCPUs (Intel Xeon).", "HSE06 single point, 2 runs (cell with vacuum): 67 s (132 atoms, 1 k-point) and 97 s (66 atoms, 4 k-points) on 16 vCPUs.", "Together these used 37 vCPU-hours.", "These runs were for 7 cuts of its faces together."]}}